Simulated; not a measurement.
{"formula": "Ta3VW2", "space_group": "P4/mmm", "property": "electric field gradients and quadrupole couplings", "method": {"name": "r²SCAN", "program": "dft", "known_error": "In our tests on 74 crystals, none a known magnet or with a U, 83 quadrupole couplings lay typically 10% from the measured ones, but small ones can be far off, and in four salts with nearly degenerate d orbitals Fe's Mössbauer splittings were mostly 1.6 to 3 times too large."}, "notes": ["Spin–orbit coupling is left out, which can move the gradients at and beside Ta and W. In our tests it moved some heavy elements' by next to nothing, and Bi's in Bi₂Se₃ by over half.", "The gradients are those of the magnetic state, whose order, uneven filling of the orbitals or slight distortion can give a site a gradient or an asymmetry that the structure's symmetry forbids.", "The remaining notes are on the crystal's structure and ground state.", "r²SCAN can give a metal moments that are too large, or that the real one lacks, and can choose the wrong order."], "caution": "Some of these results are doubtful; see the notes after them.", "values": {"sites": null}, "structure": {"cell": {"a": 3.229, "c": 9.597}, "sites": [["Ta", "1a", 0, 0, 0], ["Ta", "2g", 0, 0, 0.3335], ["V", "1d", 0.5, 0.5, 0.5], ["W", "2h", 0.5, 0.5, 0.1697]], "relaxed_in": "r²SCAN", "starting_structure": "a calculated one from the Alexandria database"}, "ground_state": {"method": "r²SCAN", "program": "dft", "energy_above_hull_meV_per_atom": 52, "magnetic_order": "antiferromagnetic"}, "notes_on_the_results": {"notes": ["The gradients are for atoms at rest. Vzz is the tensor's principal value of largest size, in 10²¹ V/m², and η its asymmetry. C_Q is the size of eQVzz/h, for ⁵¹V, which has spin 7/2 and Q = −52 mb (Stone, IAEA, INDC(NDS)-0833, 2021). A site's number counts its element's sites in the structure's order. None is given as a value, since a gradient at V didn't settle.", "The gradient at V didn't settle, since its Vzz of about +0.23 changes by 0.07 on a coarser mesh of k-points.", "Vzz at other sites: Ta1 −1.74, Ta2 −0.38, W −0.70. Vzz at Ta2 and W is unsure, since it changes much with the k-points.", "At another element's site that isn't called unsure, a coarser mesh of k-points may change the gradient by up to a quarter, or by 0.04 × 10²¹ V/m² where it is small."]}, "run_times": {"this_property": ["r²SCAN single point with electric field gradients, 2 runs (12 atoms, spin-polarised): 21 s (512 k-points) and 27 s (1,125 k-points) on 16 vCPUs (AMD EPYC)."]}}